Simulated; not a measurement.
{"formula": "SrAgSbTe3", "space_group": "P2_1/m", "property": "dielectric response", "method": {"name": "r²SCAN perturbation theory for the field, and r²SCAN+rVV10 finite displacements for the vibrations, at 0 K", "program": "dft", "known_error": "In our tests against measurements, in r²SCAN, electronic permittivities over 5, in transition metals' compounds, were typically 16% too high (12 crystals), and static ones over 40 were from 6 to 130% too high, the largest worst (8, mostly measured at room temperature)."}, "notes": ["In our tests on crystals that have gaps under 1.5 eV and no Pb or Bi, the electronic permittivity was up to 40% off.", "The indices and the reflectance, at normal incidence, hold well below the gap and above the vibrations, and the polarisability is by Clausius and Mossotti's relation. A single permittivity is a mean over directions, and the single index and the reflectance follow from the mean electronic permittivity. The principal indices are listed lowest first, and the birefringence is their spread.", "Tensors have x along a and y in the plane of a and b, and a Born tensor is that of the atom at its site's listed position, with a row for each direction of the field. An element's sites are numbered in the structure's order.", "The listed frequencies are harmonic, at Γ and transverse, with each degenerate set given once. Stability away from Γ wasn't calculated.", "The values leave out spin–orbit coupling.", "The remaining notes are on the crystal's structure and ground state.", "r²SCAN+rVV10 puts Cu's and Ag's filled d levels too high, so such a compound's gap is typically 0.6 to 1.1 eV too narrow, and can close.", "With spin–orbit coupling a gap in r²SCAN+rVV10 is usually too narrow, so it needn't be nearer the real one than the gap without."], "caution": "Some of these results are doubtful; see the notes after them.", "structure": {"cell": {"a": 8.946, "b": 4.425, "c": 9.771, "beta": 102.9}, "sites": [["Ag", "2e", 0.0739, 0.25, 0.0805], ["Sr", "2e", 0.1842, 0.25, 0.7567], ["Sb", "2e", 0.6702, 0.25, 0.6494], ["Te", "2e", 0.1037, 0.25, 0.383], ["Te", "2e", 0.5672, 0.25, 0.337], ["Te", "2e", 0.7433, 0.25, 0.9798]], "relaxed_in": "r²SCAN+rVV10", "starting_structure": "a calculated one from the Alexandria database"}, "values": {"static_permittivity": 45.6, "electronic_permittivity": 12.6, "ionic_permittivity": 33.0, "refractive_index": 3.56, "principal_refractive_indices": [3.213, 3.567, 3.856], "birefringence": 0.643, "reflectance_below_the_gap": 0.315, "electronic_polarisability_Å3_per_formula_unit": 35.8, "static_permittivity_tensor": [[24.8, 0, 6.3], [0, 83.1, 0], [6.3, 0, 29.0]], "electronic_permittivity_tensor": [[11.1, 0, 1.1], [0, 14.9, 0], [1.1, 0, 12.0]], "born_charges_e": [{"site": "Ag", "mean": 0.9, "tensor": [[0.83, 0, 0.33], [0, 1.06, 0], [0.51, 0, 0.81]]}, {"site": "Sr", "mean": 3.25, "tensor": [[3.42, 0, -0.49], [0, 2.91, 0], [-0.61, 0, 3.42]]}, {"site": "Sb", "mean": 5.44, "tensor": [[3.55, 0, 1.86], [0, 7.8, 0], [1.32, 0, 4.97]]}, {"site": "Te1", "mean": -3.49, "tensor": [[-3.19, 0, -0.82], [0, -5.08, 0], [-0.71, 0, -2.18]]}, {"site": "Te2", "mean": -3.32, "tensor": [[-2.96, 0, -0.24], [0, -4.35, 0], [0.03, 0, -2.64]]}, {"site": "Te3", "mean": -2.79, "tensor": [[-1.65, 0, -0.64], [0, -2.34, 0], [-0.54, 0, -4.38]]}], "infrared_active_frequencies_cm-1": [28, 43, 56, 62, 74, 81, 90, 97, 101, 107, 109, 115, 117, 130, 151], "permittivity_that_each_adds": [0.17, 0.75, 19.9, 0.08, 1.81, 0.26, 2.81, 3.25, 0.22, 1.59, 1.73, 0.03, 0.01, 0.12, 0.25], "other_optical_frequencies_cm-1": [38, 46, 49, 58, 71, 78, 78, 90, 97, 100, 102, 108, 109, 113, 121, 127, 132, 146], "highest_polar_longitudinal_frequency_cm-1": 162}, "ground_state": {"method": "r²SCAN+rVV10", "program": "dft", "energy_above_hull_meV_per_atom": 42, "magnetic_order": "none"}, "notes_on_the_results": {"notes": ["The least direct gap is only 0.91 eV in r²SCAN+rVV10, whose gaps are usually too narrow, so the electronic permittivity and the figures that grow with it may be too large. In our tests r²SCAN's ε∞ was 7% above measurement in GaAs, but 29% in Cu₂O, whose band edge has d states.", "Of the 33.0 that the ions add to the mean permittivity, 19.9 comes from the vibration at 56 cm⁻¹ (kinetic energy 75% Sb and 22% Te), 3.25 from that at 97 cm⁻¹ (50% Te and 40% Sr) and 2.81 from that at 90 cm⁻¹ (57% Sr and 38% Te). The lowest vibration that adds 0.1 or more is at 28 cm⁻¹ (53% Te and 33% Ag), and adds 0.17. The polar vibrations' mean frequency, weighted by what each adds and taken over inverse squares, is 63 cm⁻¹.", "The lowest optical vibration's kinetic energy is 53% Te and 33% Ag, and the highest one's 69% Sb and 22% Te.", "The structure's symmetry forbids piezoelectricity."]}, "run_times": {"this_property": ["r²SCAN+rVV10 finite-difference Γ-point phonons with their ground state (12 atoms, 72 k-points): 4.2 min on 16 vCPUs (Intel Xeon).", "r²SCAN DFPT permittivity and Born charges with their ground state (12 atoms, 72 k-points, further k-points of its own for the field's response): 3.0 min on 16 vCPUs (Intel Xeon).", "Together these used 1.9 vCPU-hours."]}}